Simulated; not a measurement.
{"formula": "Ba2Bi2CuZnF14", "space_group": "C2/c", "property": "magnetic ground state among collinear orders", "method": {"name": "r²SCAN", "program": "dft", "known_error": "On insulators without a U in our tests, it told rightly whether a magnet has a net moment or is an antiferromagnet in 124 of 135, missed measured ordered moments by 0.4 μB on average, and gave an order to 9 of 22 that really have none. Its competing phases and elements may have used any of our builds. Put on one zero, their energies agreed within 0.13 meV per atom in nine of ten, but about one magnetic run in fifty ended in another state."}, "notes": ["The moments are spins alone, and a site's is that within a sphere whose radius is about 0.4 of its atom's shortest bond.", "A label such as F2 counts that element's sites, in the structure's order.", "The values with spin–orbit coupling rest on a further run, with no atom moved and the spins started along c. All the others leave it out.", "This is the lowest state found from 11 collinear starts."], "caution": "Some of these results are doubtful; see the notes after them.", "structure": {"cell": {"a": 14.426, "b": 5.127, "c": 16.508, "beta": 88.77}, "sites": [["Ba", "8f", 0.1817, 0.4144, 0.1319], ["Bi", "8f", 0.1077, 0.4535, 0.3797], ["Cu", "4a", 0, 0, 0], ["Zn", "4e", 0, 0.942, 0.25], ["F", "8f", 0.0185, 0.3353, 0.672], ["F", "8f", 0.0304, 0.1427, 0.1024], ["F", "8f", 0.0731, 0.3112, 0.5166], ["F", "8f", 0.1032, 0.173, 0.263], ["F", "8f", 0.1414, 0.1776, 0.941], ["F", "8f", 0.1777, 0.3324, 0.7799], ["F", "8f", 0.2431, 0.1111, 0.5984]], "relaxed_in": "r²SCAN", "starting_structure": "a calculated one from the Materials Project"}, "values": {"magnetic_order": "ferromagnetic", "kind_of_order_is_decided_in_this_method": false, "net_moment_μB_per_formula_unit": 1.0, "magnetisation_T": 0.038, "site_moments_μB": {"Cu": 0.77, "F2": 0.06, "F3": 0.06}, "with_spin_orbit": {"sizes_of_spin_moments_μB": {"Cu": 0.77}, "net_spin_moment_μB_per_formula_unit": 1.0}, "without_it_on_the_same_k_points": {"sizes_of_spin_moments_μB": {"Cu": 0.77}, "net_spin_moment_μB_per_formula_unit": 1.0}}, "ground_state": {"method": "r²SCAN", "program": "dft", "energy_above_hull_meV_per_atom": 52}, "notes_on_the_results": {"notes": ["The lowest orders that were compared lie within 1 meV per magnetic atom of each other, so in this method the crystal would order only below about 10 K, if at all, unless other pairs of spins couple more strongly.", "The magnetic order is undecided, since the lowest states are too close to rank with confidence. One of them has opposed spins and no net moment, and the values are for another.", "Without a U, the gap in r²SCAN of a compound with moments on an open d shell can be several times too narrow."]}}